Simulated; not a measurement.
{"formula": "SrNH", "space_group": "Pnma", "property": "dielectric response", "method": {"name": "r²SCAN perturbation theory, at 0 K", "program": "dft", "known_error": "In our tests against measurements, in r²SCAN, electronic permittivities of main-group and closed-shell compounds were typically 4% too high (65 crystals), and static ones from 20 to 40 were 16% off (20, mostly measured at room temperature), but no tested crystal was molecular or hydrogen-bonded."}, "notes": ["Harmonic stretches of bonds to H lie several per cent above the real ones.", "Any group that turns in the real crystal, and would add to the static permittivity, is held here in one orientation.", "The indices and the reflectance, at normal incidence, hold well below the gap and above the vibrations, and the polarisability is by Clausius and Mossotti's relation. A single permittivity is a mean over directions, and the single index and the reflectance follow from the mean electronic permittivity. The principal indices are listed lowest first, and the birefringence is their spread.", "Tensors have x along a and y in the plane of a and b, and a Born tensor is that of the atom at its site's listed position, with a row for each direction of the field.", "The listed frequencies are harmonic, at Γ and transverse, with each degenerate set given once. Stability away from Γ wasn't calculated.", "The remaining notes are on the crystal's structure and ground state.", "The gap in r²SCAN is typically 20 to 30% too narrow, by our tests."], "caution": "The crystal's structure or ground state is in some doubt; see the notes after the results.", "structure": {"cell": {"a": 7.535, "b": 3.945, "c": 5.6}, "sites": [["Sr", "4c", 0.1472, 0.25, 0.1918], ["N", "4c", 0.1156, 0.25, 0.7371], ["H", "4c", 0.018, 0.25, 0.6084]], "relaxed_in": "r²SCAN", "starting_structure": "a calculated one from the Materials Project"}, "values": {"static_permittivity": 32.9, "electronic_permittivity": 4.27, "ionic_permittivity": 28.7, "refractive_index": 2.07, "principal_refractive_indices": [2.008, 2.083, 2.109], "birefringence": 0.101, "reflectance_below_the_gap": 0.121, "electronic_polarisability_Å3_per_formula_unit": 5.18, "static_permittivity_tensor": [[17.8, 0, 0], [0, 36.2, 0], [0, 0, 44.8]], "electronic_permittivity_tensor": [[4.03, 0, 0], [0, 4.45, 0], [0, 0, 4.34]], "born_charges_e": [{"site": "Sr", "mean": 2.35, "tensor": [[2.3, 0, 0.07], [0, 2.3, 0], [0, 0, 2.45]]}, {"site": "N", "mean": -2.35, "tensor": [[-2.1, 0, 0.25], [0, -2.6, 0], [0.22, 0, -2.37]]}, {"site": "H", "mean": 0.01, "tensor": [[-0.2, 0, -0.31], [0, 0.3, 0], [-0.36, 0, -0.08]]}], "infrared_active_frequencies_cm-1": [116, 123, 152, 173, 188, 249, 365, 432, 725, 790, 3300, 3305], "permittivity_that_each_adds": [0.36, 12.3, 10.5, 1.16, 3.54, 0.69, 0.0, 0.04, 0.01, 0.01, 0.0, 0.0], "other_optical_frequencies_cm-1": [85, 87, 104, 105, 127, 141, 166, 200, 206, 219, 260, 272, 308, 375, 427, 616, 634, 704, 736, 3319, 3323], "highest_polar_longitudinal_frequency_cm-1": 3307}, "ground_state": {"method": "r²SCAN", "program": "dft", "energy_above_hull_meV_per_atom": 0, "magnetic_order": "none"}, "notes_on_the_results": {"notes": ["Of the 28.7 that the ions add to the mean permittivity, 12.3 comes from the vibration at 123 cm⁻¹ (kinetic energy 70% N and 27% Sr), 10.5 from that at 152 cm⁻¹ (84% N and 12% Sr) and 3.54 from that at 188 cm⁻¹ (86% N and 14% Sr). The lowest vibration that adds 0.1 or more is at 116 cm⁻¹ (95% Sr), and adds 0.36. The polar vibrations' mean frequency, weighted by what each adds and taken over inverse squares, is 141 cm⁻¹.", "The lowest optical vibration's kinetic energy is 96% Sr, and the highest one's 94% H.", "The structure's symmetry forbids piezoelectricity.", "The remaining notes are on the crystal's structure and ground state.", "Learned potentials relaxed some other structures of this formula and put them higher, and DFT didn't calculate them, so one may still be lower."]}, "run_times": {"this_property": ["r²SCAN DFPT Γ-point phonons, permittivity and Born charges with their ground state (12 atoms, 96 k-points, further k-points of its own for the field's response): 24 s on 16 vCPUs (AMD EPYC)."]}}